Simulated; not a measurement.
{"formula": "Ba6SrZr(BO3)6", "space_group": "R-3", "property": "point defect", "of": {"defect": "interstitial H"}, "method": {"name": "HSE06 supercell at one k-point, with the atoms held where r²SCAN left them after a search in PBEsol, and corrected for its size", "program": "VASP 6.6.1, with our DFT code for the band gap and the permittivities, and pydefect 0.10.1 for the correction", "known_error": "Hydrogen's levels were 0.09 eV from measured ones on average in eight semiconductors, though in wide gaps it came out deep where a shallow state is also seen."}, "notes": ["Charges from +1 to −1 were calculated, in a supercell of 64 atoms whose images lie 9.9 Å apart. There, at one mean-value k-point, away from Γ, VASP relaxed eleven defect structures with PBEsol, and then, with r²SCAN, the best at each charge that the defect held. A relaxation stops, often at its first step in the second functional, once it is predicted to gain under 4 meV more in the first or 8 meV in the second, and that gain is counted. One that runs out of steps may have up to 50 meV left. The size correction (after Kumagai and Oba) uses a static permittivity of 11.6 to 12.1 by axis.", "Only its likeliest places were calculated, so a lower one may have been missed. Only the nearest neighbours are listed, so longer bonds may be left out.", "The remaining notes are on the crystal's structure and ground state.", "The gap in r²SCAN is typically 20 to 30% too narrow, by our tests."], "caution": "Some of these results are doubtful; see the notes after them.", "structure": {"cell": {"a": 12.982, "c": 9.627}, "sites": [["Ba", "18f", 0.0371, 0.4678, 0.3092], ["Sr", "3a", 0, 0, 0], ["Zr", "3b", 0, 0, 0.5], ["B", "18f", 0.0596, 0.1925, 0.2433], ["O", "18f", 0.0092, 0.2575, 0.1995], ["O", "18f", 0.0377, 0.8692, 0.1605], ["O", "18f", 0.0423, 0.1517, 0.3822]], "relaxed_in": "r²SCAN", "starting_structure": "a calculated one from the Materials Cloud three-dimensional crystals database, as copied in the data set Massive Atomic Diversity"}, "values": {"host_band_gap_eV": 5.88, "stable_charges": [1, -1], "transition_levels": [{"charges": "+1/-1", "above_valence_band_eV": 3.53, "below_conduction_band_eV": 2.34}]}, "ground_state": {"method": "r²SCAN", "program": "our DFT code", "energy_above_hull_meV_per_atom": 0, "magnetic_order": "none"}, "notes_on_the_results": {"notes": ["VASP then ran HSE06 on three of the defect's structures and on the perfect cell, with the atoms held. Those are the states that were stable in r²SCAN or might become so, and the hybrid hasn't tested any other charge. The valence-band top is the perfect cell's highest level, moved by r²SCAN's step from its k-point to the true top, and the gap of 5.9 eV is HSE06's by our DFT code.", "As the Fermi level rises through the gap, the defect's charge goes from +1 to −1. (+1/−1) lies 3.53 eV above the valence-band top and 2.34 eV below the conduction-band bottom. It takes more than one electron at once (negative U), and there the charge 0 lies 1.50 eV higher.", "Counting from the valence-band top, the study from r²SCAN's energies, in the same gap, has (+1/−1) at 3.44 eV.", "At a charge of +1, it has 1 O at 1.01 Å. At a charge of −1, it has 1 B at 1.31 Å.", "HSE06 often makes so wide a gap too narrow, by a few tenths of an eV or, in the widest, by over 2 eV, so levels may lie further from one edge or both than is given, and one just inside the true gap may be missed."]}, "run_times": {"this_property": ["Our DFT code, r²SCAN single point (32 atoms, 3×3×3 k-mesh): 8 s on 4 vCPUs (AMD EPYC).", "Our DFT code, HSE06 single point with band energies (32 atoms, 3×3×3 k-mesh, bands at 2 k-points): 2.4 min on 16 vCPUs (AMD EPYC).", "Our DFT code, r²SCAN single point with band energies (32 atoms, 54 k-points, bands at 4 k-points): 21 s on 4 vCPUs (Intel Xeon 6975P-C).", "Our DFT code, r²SCAN DFPT Γ-point phonons, permittivity and Born charges with their ground state (32 atoms, 3×3×3 k-mesh, further k-points of its own for the field's response): 65 s on 16 vCPUs (AMD EPYC).", "pydefect, finite-size charge corrections, 14 runs: 2 to 3 s each on 4 vCPUs, summing to 31 s.", "Its runs, timed or not, include those on the perfect crystal, and the semilocal search for the defect's structures."]}}